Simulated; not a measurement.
{"formula": "P3TeO9", "space_group": "Cc", "property": "Bader charges", "method": {"name": "r²SCAN, with Bader's analysis of the density", "program": "our DFT code", "known_error": "In our tests on over 100 crystals, our DFT code's and VASP's mean charges of an element differed by 0.01 e in the median, and by about 0.3 e at most, in perchlorates, where our DFT code's match a calculation with all the electrons."}, "notes": ["Sites are numbered by element in the order of the structure's list, and are given only where an element's atoms differ by 0.05 e or more.", "A Bader charge is not an oxidation state: in a salt it's usually smaller, and in an alloy it also counts how the atoms share the space.", "Our own script averages the atoms' charges, and gives any maximum of the density on a bond between two like atoms of a non-metal or metalloid to those atoms.", "The values leave out spin–orbit coupling.", "The remaining notes are on the crystal's structure and ground state.", "r²SCAN can choose the wrong magnetic order, or give one to a crystal that really has none."], "caution": "The crystal's structure or ground state is in some doubt; see the notes after the results.", "values": {"mean_charges_e": {"P": 3.88, "Te": 2.07, "O": -1.52}, "charges_of_unlike_sites_e": {"P1": 3.9, "P2": 3.83, "P3": 3.9, "O1": -1.6, "O2": -1.59, "O3": -1.5, "O4": -1.59, "O5": -1.49, "O6": -1.47, "O7": -1.48, "O8": -1.46, "O9": -1.51}, "mean_basin_volumes_Å3": {"P": 2.9, "Te": 20.4, "O": 16.5}}, "structure": {"cell": {"a": 13.209, "b": 7.238, "c": 9.783, "beta": 129.43}, "sites": [["P", "4a", 0, 0.0518, 0], ["P", "4a", 0.0911, 0.378, 0.9348], ["P", "4a", 0.215, 0.1208, 0.843], ["Te", "4a", 0.3636, 0.2386, 0.6698], ["O", "4a", 0.0844, 0.1053, 0.6413], ["O", "4a", 0.1018, 0.2086, 0.0566], ["O", "4a", 0.1516, 0.457, 0.5488], ["O", "4a", 0.1936, 0.3016, 0.9082], ["O", "4a", 0.2224, 0.0478, 0.4373], ["O", "4a", 0.3299, 0.1529, 0.8472], ["O", "4a", 0.3933, 0.384, 0.5025], ["O", "4a", 0.4506, 0.4743, 0.8238], ["O", "4a", 0.4564, 0.1198, 0.2629]], "relaxed_in": "r²SCAN", "starting_structure": "a calculated one from the Alexandria database"}, "ground_state": {"method": "r²SCAN", "program": "our DFT code", "energy_above_hull_meV_per_atom": 69, "magnetic_order": "ferromagnetic", "kind_of_order_is_decided_in_this_method": false}, "notes_on_the_results": {"notes": ["The remaining notes are on the crystal's structure and ground state.", "The magnetic order is undecided, since the lowest states are too close to rank with confidence.", "Where a spin is spread over several atoms, as here, the gap in r²SCAN was typically about half of HSE06's in our tests."]}, "run_times": {"this_property": ["Our DFT code, r²SCAN single point with Bader charges (26 atoms, 144 k-points, spin-polarised): 87 s on 16 vCPUs (AMD EPYC)."]}}